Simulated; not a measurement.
{"material": "amorphous Si₀.₈Zr₀.₂O₂ on Ga₂AsSb", "family": "amorphous insulators on silicon, germanium and other cubic channels", "design": {"channel": "Ga2AsSb", "host": "Si", "guest": "Zr", "share": 0.2, "nitrogen": 0}, "what": "one cell of amorphous Si₀.₈Zr₀.₂O₂", "formula": "Zr7O70Si28", "method": "Quenched from the melt with the learned potential PET-MAD, which also gave the vibrations, and relaxed with its cell in r²SCAN (our DFT code). The gap with vibrations is from one snapshot, so its difference from the gap at rest is noisy. A gap is at Γ. It passes over one filled level for every 20 anions, and up to as many empty ones that are spread over fewer than ten atoms. The optical permittivity is from r²SCAN in VASP.", "check_against_measurements": {"summary": "This method failed its check, against internal photoemission from one group on 12 channels and photoemission from seven groups on silicon. Between channels, a change in the insulator's conduction edge over the channel's valence edge was 0.68 eV off (root mean square), where 0.5 was allowed and predicting no change gives 0.70. A change of insulator was 0.69 eV off for electrons, against 0.64, and 0.87 for holes, against 0.92. Without silica, both were about twice as far off as predicting no change. Against internal photoemission, the conduction edges of insulators other than silica lay 0.5 eV too low on silicon, on average, and 0.5 eV too high on germanium. Barriers for holes were 0.7 eV too high on average, and Al₂O₃'s and HfO₂'s on silicon 0.9 to 2.3 eV too high. Nine of the alloy channels weren't compared, SiGe among them. The channel's gap, which the barrier for electrons subtracts, is unchecked, as are the density, the permittivity and the bonds.", "properties": {}}, "caveats": ["By our own rule, a cell is partly crystallised if its cations' strongest Bragg peak is over half a perfect crystal's. Glassy ones have 0.15 to 0.4 of it, and some lie between.", "The hybrid's gaps of these glasses can miss those of real films by about 2 eV either way. Silica's is 9.9 eV against a measured 8.9 (Afanas'ev and Stesmans, 2000)."], "quench_ps": 13.8, "partly_crystallised": false, "density_g_cm3": 2.665, "optical_permittivity_zz": 2.448, "gap_ev": {"r2scan": 5.248, "hse06": 6.391, "dielectric_dependent_pbe0": 8.959, "dielectric_dependent_pbe0_with_vibrations": 9.114}, "cations": {"Si": {"anions_around": 4.0, "median_bond_angstrom": 1.619}, "Zr": {"anions_around": 5.0, "median_bond_angstrom": 2.015}}, "largest_force_left_ev_angstrom": 0.02, "structure_from_learned_potential": {"lattice_angstrom": [[11.638, 0.0, 0.0], [0.0, 11.638, 0.0], [0.0, 0.0, 11.638]], "sites_fractional": [["O", 0.008, 0.4287, 0.5279], ["Si", 0.3045, 0.5891, 0.4054], ["Si", 0.1226, 0.9158, 0.9383], ["O", 0.5963, 0.0899, 0.2907], ["Si", 0.2885, 0.0784, 0.8307], ["Si", 0.0034, 0.6101, 0.218], ["O", 0.9303, 0.914, 0.2399], ["O", 0.969, 0.8287, 0.6328], ["O", 0.8919, 0.691, 0.2361], ["O", 0.7013, 0.1775, 0.4637], ["O", 0.5695, 0.4095, 0.2637], ["O", 0.6124, 0.5064, 0.5598], ["O", 0.8589, 0.1804, 0.2861], ["Zr", 0.8179, 0.1649, 0.7627], ["O", 0.1085, 0.323, 0.3499], ["Zr", 0.0317, 0.116, 0.3741], ["Si", 0.7954, 0.7553, 0.9377], ["Si", 0.2541, 0.6719, 0.176], ["Si", 0.6277, 0.7694, 0.3626], ["Si", 0.1857, 0.1799, 0.6132], ["O", 0.6556, 0.1267, 0.7855], ["O", 0.2747, 0.7169, 0.4442], ["O", 0.5239, 0.5881, 0.8325], ["O", 0.3223, 0.7917, 0.1857], ["O", 0.6007, 0.977, 0.4991], ["Si", 0.5453, 0.6567, 0.9537], ["Si", 0.3036, 0.7088, 0.942], ["O", 0.1989, 0.0289, 0.9243], ["O", 0.5832, 0.8779, 0.7017], ["Zr", 0.6475, 0.4857, 0.3912], ["O", 0.3999, 0.4903, 0.6746], ["O", 0.2692, 0.6223, 0.0472], ["O", 0.4696, 0.1416, 0.4775], ["O", 0.9202, 0.1982, 0.89], ["O", 0.1175, 0.6881, 0.2002], ["Si", 0.9163, 0.9362, 0.1022], ["O", 0.3297, 0.9219, 0.3645], ["Si", 0.5906, 0.0948, 0.4278], ["Si", 0.5393, 0.8727, 0.5714], ["O", 0.7598, 0.4593, 0.0696], ["O", 0.8773, 0.0149, 0.7186], ["O", 0.1223, 0.3007, 0.9554], ["O", 0.6554, 0.6383, 0.3258], ["Si", 0.8336, 0.1891, 0.1419], ["Si", 0.9662, 0.3125, 0.5902], ["O", 0.4371, 0.7478, 0.9645], ["O", 0.4184, 0.9989, 0.1691], ["O", 0.4779, 0.27, 0.0684], ["O", 0.0452, 0.9314, 0.0523], ["Si", 0.3968, 0.536, 0.8056], ["O", 0.9767, 0.7755, 0.418], ["O", 0.0217, 0.5313, 0.3301], ["O", 0.2173, 0.0889, 0.7109], ["O", 0.5462, 0.5576, 0.0506], ["O", 0.8277, 0.8146, 0.8155], ["Si", 0.4773, 0.4813, 0.5623], ["O", 0.1637, 0.8815, 0.5237], ["Si", 0.8041, 0.2455, 0.4017], ["Si", 0.8846, 0.8046, 0.3164], ["O", 0.3247, 0.2564, 0.3541], ["O", 0.43, 0.5612, 0.4565], ["O", 0.9303, 0.4189, 0.9249], ["Si", 0.2923, 0.8505, 0.4782], ["O", 0.248, 0.3244, 0.1572], ["O", 0.1497, 0.1359, 0.2526], ["O", 0.2978, 0.2568, 0.5838], ["O", 0.8542, 0.3062, 0.6682], ["O", 0.9768, 0.5307, 0.1091], ["O", 0.037, 0.8973, 0.8323], ["O", 0.937, 0.2705, 0.0969], ["Si", 0.0247, 0.8675, 0.5121], ["Zr", 0.6001, 0.4008, 0.1022], ["Si", 0.0879, 0.447, 0.4148], ["O", 0.5936, 0.0164, 0.9992], ["O", 0.3338, 0.1974, 0.8808], ["O", 0.783, 0.379, 0.3851], ["O", 0.1486, 0.1244, 0.4927], ["O", 0.9718, 0.985, 0.4607], ["O", 0.3058, 0.5797, 0.267], ["O", 0.4743, 0.3563, 0.5], ["O", 0.2105, 0.8094, 0.943], ["O", 0.7531, 0.833, 0.3511], ["O", 0.8551, 0.0604, 0.0936], ["Si", 0.213, 0.2596, 0.2712], ["Si", 0.387, 0.2512, 0.477], ["Si", 0.9266, 0.8891, 0.75], ["Zr", 0.5653, 0.9909, 0.8327], ["O", 0.3611, 0.4388, 0.8963], ["O", 0.7026, 0.2292, 0.1201], ["O", 0.3971, 0.8705, 0.5685], ["O", 0.0749, 0.2554, 0.655], ["O", 0.4002, 0.9996, 0.8123], ["O", 0.5851, 0.764, 0.496], ["Si", 0.8755, 0.5101, 0.0147], ["Si", 0.9855, 0.2963, 0.9653], ["O", 0.9246, 0.2276, 0.479], ["O", 0.8552, 0.6316, 0.9489], ["Si", 0.4023, 0.8879, 0.2486], ["O", 0.6572, 0.7403, 0.9452], ["Zr", 0.292, 0.3169, 0.9897], ["Zr", 0.5421, 0.1131, 0.126], ["O", 0.2108, 0.4984, 0.4545], ["O", 0.5268, 0.8288, 0.2848], ["O", 0.3025, 0.6393, 0.8209], ["O", 0.8364, 0.8423, 0.0391]]}, "structure_after_r2scan": {"lattice_angstrom": [[11.228, -0.01, 0.054], [-0.01, 11.933, 0.181], [0.054, 0.181, 11.838]], "sites_fractional": [["O", 0.0046, 0.4268, 0.5301], ["Si", 0.3115, 0.5921, 0.4075], ["Si", 0.1202, 0.9061, 0.9253], ["O", 0.5942, 0.088, 0.2847], ["Si", 0.2977, 0.0767, 0.8415], ["Si", 0.998, 0.6083, 0.2235], ["O", 0.9324, 0.8987, 0.2287], ["O", 0.9447, 0.8448, 0.6223], ["O", 0.8813, 0.685, 0.2397], ["O", 0.6995, 0.1771, 0.4537], ["O", 0.5707, 0.4126, 0.2655], ["O", 0.6258, 0.5107, 0.5607], ["O", 0.867, 0.183, 0.2855], ["Zr", 0.8121, 0.1696, 0.7642], ["O", 0.1113, 0.3323, 0.3548], ["Zr", 0.0466, 0.1246, 0.3815], ["Si", 0.7971, 0.7543, 0.9414], ["Si", 0.2533, 0.675, 0.1776], ["Si", 0.6193, 0.7684, 0.3643], ["Si", 0.1902, 0.1866, 0.6198], ["O", 0.6465, 0.1255, 0.7858], ["O", 0.2916, 0.7145, 0.4538], ["O", 0.5243, 0.5808, 0.8322], ["O", 0.3161, 0.7961, 0.1767], ["O", 0.5984, 0.9808, 0.4918], ["Si", 0.5424, 0.6451, 0.9511], ["Si", 0.295, 0.6959, 0.9413], ["O", 0.2009, 0.0156, 0.9227], ["O", 0.5885, 0.8836, 0.6949], ["Zr", 0.6476, 0.4872, 0.3914], ["O", 0.4014, 0.4932, 0.6734], ["O", 0.2627, 0.6201, 0.0544], ["O", 0.4638, 0.1473, 0.4665], ["O", 0.9079, 0.2141, 0.8907], ["O", 0.1135, 0.6885, 0.2086], ["Si", 0.9083, 0.9315, 0.0979], ["O", 0.3149, 0.9156, 0.3589], ["Si", 0.5876, 0.0955, 0.419], ["Si", 0.5396, 0.8785, 0.5683], ["O", 0.7627, 0.4611, 0.0672], ["O", 0.8723, 0.0209, 0.73], ["O", 0.1285, 0.2884, 0.9505], ["O", 0.6468, 0.6403, 0.3316], ["Si", 0.8388, 0.1849, 0.1442], ["Si", 0.9607, 0.3106, 0.5876], ["O", 0.4326, 0.7355, 0.9575], ["O", 0.4134, 0.9983, 0.168], ["O", 0.4769, 0.2694, 0.077], ["O", 0.0329, 0.9211, 0.032], ["Si", 0.3948, 0.5271, 0.8051], ["O", 0.9672, 0.7756, 0.4173], ["O", 0.0119, 0.5314, 0.3361], ["O", 0.2314, 0.1116, 0.725], ["O", 0.5388, 0.5478, 0.0484], ["O", 0.8281, 0.8186, 0.8213], ["Si", 0.4878, 0.4795, 0.5673], ["O", 0.1565, 0.8694, 0.5245], ["Si", 0.8067, 0.2466, 0.3958], ["Si", 0.8794, 0.7993, 0.3107], ["O", 0.3379, 0.2932, 0.3547], ["O", 0.4385, 0.5477, 0.4537], ["O", 0.9455, 0.4267, 0.933], ["Si", 0.29, 0.8473, 0.4775], ["O", 0.2462, 0.3421, 0.156], ["O", 0.172, 0.1537, 0.2656], ["O", 0.2976, 0.2689, 0.578], ["O", 0.8415, 0.3042, 0.6608], ["O", 0.9809, 0.5303, 0.1178], ["O", 0.0467, 0.8955, 0.8105], ["O", 0.9439, 0.2656, 0.0955], ["Si", 0.014, 0.8689, 0.5039], ["Zr", 0.601, 0.3979, 0.1076], ["Si", 0.0857, 0.451, 0.4182], ["O", 0.5966, 0.0167, 0.9972], ["O", 0.3509, 0.1772, 0.9111], ["O", 0.7857, 0.3775, 0.3806], ["O", 0.154, 0.1204, 0.5089], ["O", 0.9766, 0.9855, 0.4405], ["O", 0.314, 0.5918, 0.2714], ["O", 0.4939, 0.3545, 0.5129], ["O", 0.2019, 0.7962, 0.9352], ["O", 0.7457, 0.8336, 0.3448], ["O", 0.8562, 0.0583, 0.0997], ["Si", 0.2225, 0.2813, 0.2747], ["Si", 0.3949, 0.2636, 0.4763], ["Si", 0.9219, 0.8943, 0.7455], ["Zr", 0.5742, 0.9813, 0.8336], ["O", 0.3648, 0.4219, 0.8876], ["O", 0.7045, 0.2275, 0.1214], ["O", 0.3928, 0.8799, 0.5659], ["O", 0.0698, 0.254, 0.6563], ["O", 0.4054, 0.9935, 0.812], ["O", 0.5801, 0.7695, 0.497], ["Si", 0.8845, 0.5141, 0.0182], ["Si", 0.9872, 0.2986, 0.9652], ["O", 0.9268, 0.2281, 0.4785], ["O", 0.8688, 0.638, 0.9565], ["Si", 0.3929, 0.8874, 0.2454], ["O", 0.6564, 0.7279, 0.9426], ["Zr", 0.2997, 0.3088, 0.9953], ["Zr", 0.5412, 0.1093, 0.1214], ["O", 0.2093, 0.5069, 0.4552], ["O", 0.5168, 0.8262, 0.2861], ["O", 0.2926, 0.6214, 0.8284], ["O", 0.8181, 0.8443, 0.04]]}, "run_times": ["r²SCAN and HSE06 on the channel's crystal in our DFT code (8 atoms): 91 s on 16 vCPUs (AMD EPYC).", "melt, quench and vibrations of the glass with PET-MAD, 6 runs (105 atoms): 2,096 to 2,919 s each on 4 vCPUs (AMD EPYC).", "r²SCAN relaxation of the glass in our DFT code, 6 runs (105 atoms): 147 to 298 s each on 16 vCPUs (AMD EPYC, Intel Xeon).", "levels of the glass in our DFT code, once with HSE06 and twice with dielectric-dependent PBE0, 6 runs (105 atoms): 172 to 448 s each on 16 vCPUs (AMD EPYC, Intel Xeon).", "melt and quench of the insulator on the channel with PET-MAD, 10 runs (250 atoms): 968 to 1,474 s each on 16 vCPUs (AMD EPYC).", "r²SCAN relaxation of the stack in our DFT code, 10 runs (250 atoms): 238 to 659 s each on 16 vCPUs (AMD EPYC, Intel Xeon)."]}